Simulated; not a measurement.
{"formula": "RhAl5", "space_group": "I4/mcm", "property": "plasma frequency and Fermi velocity", "method": {"name": "r²SCAN", "program": "The DFT code and BoltzTraP2 26.3.1", "known_error": "In our tests on 28 metals, its plasma frequencies missed the measured ones by 13% in the median and were mostly too high, most of all in the magnets Fe and FeSn, at 1.7 and 2.6 times the measured."}, "notes": ["BoltzTraP2 interpolated the bands from 1683 irreducible k-points. The sums over the Fermi surface are at 300 K, without spin–orbit coupling. The plasma frequency is Drude's, unscreened. All electrons are taken to have one mean free path λ, which isn't calculated. Correlations that make electrons heavier are left out."], "structure": {"cell": {"a": 6.389, "c": 9.664}, "sites": [["Rh", "4a", 0, 0, 0.25], ["Al", "4c", 0, 0, 0], ["Al", "16l", 0.1534, 0.6534, 0.1444]], "relaxed_in": "r²SCAN", "starting_structure": "a calculated one, made by putting other elements into a structure from the Materials Project or the Crystallography Open Database and relaxing it with the learned potential PET-OMat"}, "values": {"plasma_frequency_eV": 3.07, "rms_fermi_velocity_1e5_m_per_s": 4.5, "resistivity_times_mean_free_path_1e-16_ohm_m2": 25.4, "lowest_plasma_frequency_eV": 2.86, "highest_plasma_frequency_eV": 3.17, "resistivity_times_mean_free_path_along_best_axis_1e-16_ohm_m2": 24.2, "resistivity_times_mean_free_path_along_worst_axis_1e-16_ohm_m2": 28.2}, "ground_state": {"method": "r²SCAN", "program": "dft", "energy_above_hull_meV_per_atom": 13, "magnetic_order": "none"}, "notes_on_the_results": {"notes": ["The plasma frequency is 3.17 eV in the ab plane and 2.86 along c, with a root mean square of 3.07. On their own k-mesh, these sums have 0.29 states per eV and atom at the Fermi level.", "The resistivity times λ is 24.2 × 10⁻¹⁶ Ω m² in the ab plane and 28.2 along c, with a harmonic mean of 25.4."]}, "run_times": {"this_property": ["r²SCAN single point with band energies (12 atoms, 6×6×6 k-mesh, bands at 48 k-points): 9 s on 4 vCPUs (AMD EPYC).", "r²SCAN single point with band energies, 8 runs (12 atoms, 6×6×6 k-mesh): from 7 s (bands at 105 k-points) to 24 s (bands at 1,683 k-points) on 16 vCPUs (AMD EPYC), summing to 94 s.", "BoltzTraP2, band interpolation and Boltzmann transport, 5 runs (12 atoms): from 5 s (3 bands, 48 irreducible k-points) to 25 s (4 bands, 1,683 irreducible k-points) on 4 vCPUs (AMD EPYC), summing to 51 s.", "Together these used 29 vCPU-minutes."]}}